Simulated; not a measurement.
{"formula": "Tl2AuCl4", "space_group": "P4/mmm", "property": "orbital make-up of the electronic states", "method": {"name": "r²SCAN+rVV10, with Löwdin's projections of the states", "program": "our DFT code", "known_error": "In our tests on 61 crystals, our DFT code and VASP agreed within 0.05 eV on a centre and 1 point on a share nine times in ten, but another choice of orbitals often changes a share by 10 to 60% of itself, and typically moves a centre by 0.1 eV, or by 0.3 for an early metal's d and 0.7 for a metal's p."}, "notes": ["Our DFT code projects the states on free atoms' orbitals, made orthogonal by Löwdin's method, and our own script averages over energy, so counts and shares are approximate.", "A shell's centre is the mean energy of the middle 80% of its filled states, over all its element's atoms, and its marks are the means around their 10% and 90% points. Its count includes its share of the bonds, so a formally empty shell has one too.", "Energies are from the valence-band top, and states are counted down to −12 eV, or −17 for Tl 6s, Tl 6p and Cl 3p. A shell may have gaps between its marks, so its centre is a mean and needn't be a level. Weight in a distant band can pull a mark far out, and the centre too.", "The shares of the highest filled and the lowest empty state are means over any states that are degenerate with them. Those within 0.3 eV can differ, since a flatter band nearby can outweigh that state.", "The rest of the states lies in shells that aren't named, such as most elements' outer s, or in no orbital, as between the atoms. Most metals' empty p shells aren't projected on, so their neighbours' counts and shares take in part of that weight.", "These states are calculated without spin–orbit coupling, which would split Au 5d and Tl 6p.", "The remaining notes are on the crystal's structure and ground state.", "Without a U, the gap in r²SCAN+rVV10 of a compound with moments on an open d shell can be several times too narrow.", "r²SCAN+rVV10 can choose the wrong magnetic order, or give one to a crystal that really has none."], "values": {"filled_shells": {"Tl 6s": {"electrons_per_atom": 2.0, "centre_eV": -3.75, "lower_mark_eV": -5.7, "upper_mark_eV": -1.2}, "Tl 6p": {"electrons_per_atom": 0.8, "centre_eV": null, "lower_mark_eV": null, "upper_mark_eV": -2.0}, "Au 5d": {"electrons_per_atom": 9.3, "centre_eV": -3.81, "lower_mark_eV": -5.7, "upper_mark_eV": -1.7}, "Cl 3p": {"electrons_per_atom": 5.4, "centre_eV": -3.06, "lower_mark_eV": -5.4, "upper_mark_eV": -1.4}}, "shares_within_0.3_eV_of_the_valence_band_top_percent": {"Cl 3p": 61, "Au 5d": 34, "Tl 6p": 2, "the rest": 3}, "shares_within_0.3_eV_of_the_conduction_band_bottom_percent": {"Cl 3p": 56, "Au 5d": 40, "Tl 6p": 1, "the rest": 3}, "shares_of_the_highest_filled_state_percent": {"Cl 3p": 64, "Au 5d": 33, "Tl 6p": 1, "the rest": 3}, "shares_of_the_lowest_empty_state_percent": {"Cl 3p": 54, "Au 5d": 40, "Tl 6p": 2, "the rest": 4}}, "structure": {"cell": {"a": 7.233, "c": 4.031}, "sites": [["Tl", "2e", 0, 0.5, 0.5], ["Au", "1a", 0, 0, 0], ["Cl", "4j", 0.2379, 0.2379, 0]], "relaxed_in": "r²SCAN+rVV10", "starting_structure": "a calculated one from the Alexandria database"}, "ground_state": {"method": "r²SCAN+rVV10", "program": "our DFT code", "energy_above_hull_meV_per_atom": 58, "magnetic_order": "antiferromagnetic"}, "notes_on_the_results": {"notes": ["Part of Tl 6p lies far down, among the s bands, which pull its lower mark down to −15.5 eV, and can pull its centre too, which comes out at −5.84 eV, so neither is given as a value."]}, "run_times": {"this_property": ["Our DFT code, r²SCAN+rVV10 single point with density of states (14 atoms, 5×5×5 k-mesh, 9×9×9 k-mesh for the density of states, spin-polarised): 47 s on 16 vCPUs (Intel Xeon)."]}}